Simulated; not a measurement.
{"formula": "Ba3HfF10", "space_group": "Cmcm", "property": "spin–orbit splittings at the band edges", "method": {"name": "r²SCAN with spin–orbit coupling", "program": "dft", "known_error": "In our tests on 11 semiconductors with no atom heavier than tellurium, r²SCAN's split-off energies were typically 5% under the measured ones (in Carrier and Wei, arXiv:cond-mat/0403409), while its gaps are usually too narrow, and its spin splittings have had only one test against measurement (Sakano et al., arXiv:1205.3005)."}, "notes": ["The bands, and so the gap, were made self-consistent with spin–orbit coupling, with no atom moved.", "The crystal has an inversion, which with time reversal keeps every level twofold, so no band's spins are split.", "Coordinates of k are in the reciprocal axes of the conventional cell.", "The remaining notes are on the crystal's structure and ground state.", "The gap of a halide in r²SCAN is typically 25 to 35% too narrow, by our tests."], "values": {"r²SCAN_gap_without_the_coupling_eV": 7.41, "r²SCAN_gap_with_the_coupling_eV": 7.4, "valence_top_at": "zone-boundary point k = (0, 1, 0)", "conduction_bottom_at": "near k = (0, 0.25, 0)", "valence_spin_splitting_meV": 0, "valence_spin_splitting_coefficient_α_eV_Å": 0, "conduction_spin_splitting_meV": 0, "conduction_spin_splitting_coefficient_α_eV_Å": 0}, "structure": {"cell": {"a": 10.964, "b": 13.302, "c": 6.084}, "sites": [["Ba", "4c", 0, 0.1117, 0.25], ["Ba", "8g", 0.2133, 0.3884, 0.25], ["Hf", "4c", 0, 0.68, 0.25], ["F", "8e", 0.1387, 0, 0], ["F", "8f", 0, 0.3976, 0.0394], ["F", "8g", 0.1621, 0.5961, 0.25], ["F", "16h", 0.1165, 0.2315, 0.5412]], "relaxed_in": "r²SCAN", "starting_structure": "a guess, made by putting other elements into another crystal's structure, and relaxing or resizing it with learned potentials"}, "ground_state": {"method": "r²SCAN", "program": "dft", "energy_above_hull_meV_per_atom": 4, "magnetic_order": "none"}, "notes_on_the_results": {"notes": ["Without the coupling, neither edge is a threefold level that lies clear of the other bands, so no split-off energy is given."]}, "run_times": {"this_property": ["r²SCAN+SOC single point with band energies (28 atoms, 24 k-points, with a search for the band edges over many further k-points): 37 s on 16 vCPUs (AMD EPYC)."]}}